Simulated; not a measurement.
{"formula": "V2WMo2", "space_group": "R-3m", "property": "phonon-limited electrical resistivity", "method": {"name": "Harmonic phonons and their coupling to the electrons by linear response in PBEsol, with spin–orbit coupling, and then the Boltzmann equation, whose result our own script scales to the converged plasma energy", "program": "dft", "known_error": "In our tests on 16 heavy metals it gave 0.6 to 1.3 times the measured resistivities, and typically 0.85 times."}, "notes": ["W and Mo are ordered here on sites with like surroundings, over which a real sample may mix them at random. The resistivity is the ordered model's. Scattering by disorder is left out, and can far outweigh the phonons', so the disordered alloy's may be many times higher.", "The mesh of phonons stands for a supercell 13 Å wide. The electrons' smearing of 0.4 eV, with which the phonons were calculated, can hide a weak charge-density wave. For the sums over the Fermi surface, the phonons and their coupling were interpolated onto a much denser mesh.", "The resistivity that is given without an axis is the inverse of the conductivity's mean over directions, the mean free path is a mean too, and the plasma energy a root mean square.", "In our tests on 19 superconductors, which were without spin–orbit coupling, λ in PBEsol missed the value inferred from experiment by a factor of 1.4 on average.", "It's in PBEsol since we don't run r²SCAN's linear response with spin–orbit coupling."], "caution": "Some of these results are doubtful; see the notes after them.", "values": {"resistivity_300K_microohm_cm": 7.0, "resistivity_by_axis_300K_microohm_cm": {"a": 6.3, "c": 8.8}, "resistivity_rise_300K_percent_per_K": 0.39, "resistivity_77K_microohm_cm": 0.66, "resistivity_of_8nm_wire_along_best_of_three_axes_300K_microohm_cm": 16, "current_weighted_mean_free_path_300K_nm": 13, "drude_lifetime_300K_fs": 19, "electronic_thermal_conductivity_by_wiedemann_franz_300K_W_per_m_K": 110, "plasma_energy_eV": 6.1, "plasma_energy_by_axis_eV": {"a": 6.5, "c": 5.4}, "root_mean_square_fermi_speed_1e6_m_per_s": 0.6, "states_of_both_spins_at_fermi_level_per_eV_per_atom": 0.58, "electron_phonon_coupling_lambda": 0.25, "transport_electron_phonon_coupling": 0.25, "phonon_energy_below_which_half_of_the_transport_coupling_lies_meV": 28, "phonon_energy_below_which_half_of_the_resistivity_at_77K_lies_meV": 22}, "structure": {"cell": {"a": 4.346, "c": 13.44}, "sites": [["V", "6c", 0, 0, 0.3979], ["W", "3a", 0, 0, 0], ["Mo", "6c", 0, 0, 0.2002]], "relaxed_in": "r²SCAN", "starting_structure": "a calculated one from the Alexandria database"}, "ground_state": {"method": "r²SCAN", "program": "dft", "energy_above_hull_meV_per_atom": 6, "magnetic_order": "none"}, "notes_on_the_results": {"notes": ["The values aren't for the structure given, but for the one to which it relaxes again in PBEsol without spin–orbit coupling, where its volume is 1.9% smaller.", "In μΩ cm, the resistivity is 1207 times the transport coupling, λ_tr, over the square of the plasma energy in eV, times 0.91 for how fully 300 K excites the phonons, and times 0.97 for the rest: the current favours the states that scatter least, and the bands change within kT of the Fermi level. The rise with temperature and the value at 77 K are by Ziman's formula, which at 77 K lay 10 to 80% above the full Boltzmann equation in our tests.", "The wire is a square one along a, the best of three directions at right angles, whose walls scatter every electron diffusely. Wires in other directions may differ: in our two tests on cubic metals, they gave up to 7% more in NiAl, and about twice as much in ReO₃.", "The mean free path isn't scaled to the converged plasma energy, and its convergence with the mesh for the Fermi surface wasn't checked. With an eighth of the points on the mesh for the Fermi surface, the resistivity comes out 1% lower, and the wire's differs by under 1%. The full mesh's density of states is within 3% of the converged one. The phonons' own mesh wasn't refined. The phonons were calculated directly at none of the wavevectors that would double the primitive cell, so an instability there could be missed."]}, "run_times": {"this_property": ["PBEsol single point, 2 runs (5 atoms): 4 s (162 k-points) and 10 s (1,600 k-points) on 4 vCPUs (Intel Xeon).", "PBEsol relaxation (5 atoms, 675 k-points, 7 steps): 10 s on 4 vCPUs (Intel Xeon).", "PBEsol+SOC DFPT electron–phonon coupling with its ground state, Boltzmann resistivity and Eliashberg equations (5 atoms, 675 k-points, 25-point q-mesh, 5,400-point fine k- and q-mesh): 6.2 h on 60 vCPUs (Intel Xeon).", "Together these used 373 vCPU-hours."]}}